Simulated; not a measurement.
{"formula": "TiCoSi", "space_group": "Pnma", "property": "magnetic ordering temperature, exchange couplings and magnons", "method": {"name": "r²SCAN linear response, with a classical Monte Carlo", "program": "The DFT code and UppASD 6.0.2"}, "notes": ["The spins are turned slightly, with all the electrons free to relax, and the energy is mapped on E = −Σ J e·e over pairs of unit vectors, so a positive J favours parallel spins.", "The Curie–Weiss temperature is much rougher than an ordering temperature, and can have the wrong sign where couplings compete.", "A coupling's neighbours are the number of such pairs that an atom of its first site has, on average.", "The remaining notes are on the crystal's structure and ground state.", "r²SCAN can give a metal moments that are too large, or that the real one lacks, and can choose the wrong order."], "caution": "Some of these results are doubtful; see the notes after them.", "structure": {"cell": {"a": 6.064, "b": 3.732, "c": 6.822}, "sites": [["Ti", "4c", 0.0109, 0.25, 0.1922], ["Co", "4c", 0.1498, 0.25, 0.5626], ["Si", "4c", 0.276, 0.25, 0.8856]], "relaxed_in": "r²SCAN", "starting_structure": "a calculated one from the Materials Project"}, "values": {"curie_temperature_K": 141, "mean_field_temperature_K": 186, "curie_weiss_temperature_K": 186, "model_keeps_the_order": true, "magnon_bandwidth_meV": 200, "spin_wave_stiffness_meV_Å2": 332, "exchange_stiffness_pJ_per_m": 2.9, "mean_spins_with_what_they_induce_μB": {"Co": 0.84}, "chief_couplings": [{"pair": "Co–Co", "distance_Å": 2.74, "neighbours": 2, "J_meV": 8.5}, {"pair": "Co–Co", "distance_Å": 3.73, "neighbours": 2, "J_meV": -3.5}, {"pair": "Co–Co", "distance_Å": 3.97, "neighbours": 2, "J_meV": 5.2}, {"pair": "Co–Co", "distance_Å": 4.07, "neighbours": 4, "J_meV": 2.9}, {"pair": "Co–Co", "distance_Å": 4.72, "neighbours": 2, "J_meV": 4.5}, {"pair": "Co–Co", "distance_Å": 5.45, "neighbours": 4, "J_meV": -0.8}, {"pair": "Co–Co", "distance_Å": 7.08, "neighbours": 2, "J_meV": 2.0}]}, "ground_state": {"method": "r²SCAN", "program": "dft", "energy_above_hull_meV_per_atom": 0, "magnetic_order": "ferromagnetic"}, "notes_on_the_results": {"notes": ["In this calculation it is a metal. The moment on Ti (0.16 μB) counts as induced, and not as a spin. Induced moments are by Hirshfeld's partitioning.", "All of one atom's couplings add up to: Co +48.0 meV. The model fades them out between 12 and 24 Å, and each sum is of the faded ones, though the chief couplings are given whole.", "In the model this order is stable against every small turn, so no spiral, canting or other order lies lower.", "Moments this small change their size as they turn, which the model leaves out, so the temperatures may be wrong by a factor of two or more. Couplings that oppose this order cancel 31% of those that favour it. The Monte Carlo's figure is sensitive to errors in that share.", "The magnons are from linear spin-wave theory without anisotropy. Their stiffness is the geometric mean of three principal values that run from 180 to 650 meV Å². The higher magnons would be broadened by the electrons' spin flips. The model holds these small moments at a fixed size, so its magnons may be far off.", "The response is on a k-mesh of 686 points, with a smearing of 0.1 eV.", "A metal's distant couplings converge slowly. In our test on 142 metals of up to 16 atoms, by the force theorem, a k-mesh 1.5 times as fine, with the couplings faded out by 36 Å, changed the mean-field temperature by a median 1%. It changed those stiffnesses and magnon speeds that we would give as values by a median 3%, and one in ten by over 14%, and it reversed the order's stability against small turns in 9 of the metals.", "The remaining notes are on the crystal's structure and ground state.", "Learned potentials relaxed some other structures of this formula and put them higher, and DFT didn't calculate them, so one may still be lower."]}, "run_times": {"this_property": ["r²SCAN single point (12 atoms, 90 k-points, spin-polarised, light settings): 27 s on 4 vCPUs (AMD EPYC).", "r²SCAN single point with exchange couplings (12 atoms, 686 k-points, spin-polarised): 6.3 min on 16 vCPUs (Intel Xeon).", "UppASD, classical Heisenberg Monte Carlo temperature scan with the model's ground state and spin waves (4 spins and 3,012 couplings per cell, supercells of some thousands of spins): 4.7 min on 4 vCPUs (AMD EPYC).", "Together these used 2.0 vCPU-hours."]}}